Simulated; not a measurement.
{"formula": "BaLaSn", "space_group": "I4/mmm", "property": "relaxed structure and formation energy", "method": {"name": "r²SCAN", "program": "dft", "known_error": "On alloys and other crystals with few anions or none in our tests, it missed measured formation enthalpies by 0.05 eV per atom and volumes by 1.5% on average. Its competing phases and elements may have used any of our builds. Put on one zero, their energies agreed within 0.13 meV per atom in nine of ten, but about one magnetic run in fifty ended in another state."}, "notes": ["A learned potential took the relaxation's first steps, and DFT finished it. No distortion of lower symmetry was looked for, except any that an order of spins or orbitals brings, so the crystal may be unstable against one.", "The values with spin–orbit coupling rest on a further run, with no atom moved. All the others leave it out.", "The hull is built from a list of measured and predicted phases of these elements, in the same method. Most of those were relaxed by a learned potential and then loosely by DFT, which in a few left the potential's cell as it was.", "The states at the Fermi level are averaged over about 0.1 eV.", "Our list of phases has no other structure of this formula, so none was compared.", "r²SCAN puts grey tin, the reference for Sn, about 0.1 eV per atom too far below white tin, the metal (against the real difference in Mehl et al., arXiv:2010.07168). So a metal's formation energy can be about 0.1 eV too high for each Sn atom, as our fit to measured intermetallics also finds, with a wide scatter. That changes its energy above the hull only where elemental Sn is a competing phase."], "structure": {"cell": {"a": 5.097, "c": 18.667}, "sites": [["Ba", "4e", 0, 0, 0.1799], ["La", "4c", 0, 0.5, 0], ["Sn", "4e", 0, 0, 0.3781]], "relaxed_in": "r²SCAN", "before_relaxation": {"source": "a calculated one from the Alexandria database", "space_group": "I4/mmm", "cell": {"a": 5.086, "c": 18.694}, "sites": [["Ba", "4e", 0, 0, 0.1796], ["La", "4c", 0, 0.5, 0], ["Sn", "4e", 0, 0, 0.3783]]}}, "values": {"formation_energy_eV_per_atom": -0.724, "energy_above_hull_meV_per_atom": 30, "cohesive_energy_eV_per_atom": 3.8, "band_gap_eV": 0.0, "states_at_fermi_level_per_eV_per_atom": 0.5, "unenhanced_sommerfeld_coefficient_mJ_per_K2_per_mol_of_atoms": 1.17, "density_g_per_cm3": 5.41, "volume_Å3_per_atom": 40.41, "magnetic_order": "none", "formation_energy_with_spin_orbit_eV_per_atom": -0.727, "band_gap_with_spin_orbit_eV": 0.0, "states_at_fermi_level_with_spin_orbit_per_eV_per_atom": 0.49, "dimensions_of_bonding": 3, "is_polar": false, "nearest_neighbours_Å": {"La–Sn": 3.42, "Ba–Sn": 3.7}, "neighbours": {"Ba": "5 Sn (1 at 3.70 and 4 at 3.76 Å), 4 La at 4.22 Å and 4 Ba at 4.45 Å", "La": "4 Sn at 3.42 Å, 4 La at 3.60 Å and 4 Ba at 4.22 Å", "Sn": "4 La at 3.42 Å and 5 Ba (1 at 3.70 and 4 at 3.76 Å)"}, "lowest_mixture_of_other_formulas": [{"formula": "Ba2Sn", "space_group": "Pnma", "share_of_atoms": 0.5, "formation_energy_eV_per_atom": -0.769, "structure_is_from": "the Materials Project"}, {"formula": "La5Sn3", "space_group": "P6_3/mcm", "share_of_atoms": 0.333, "formation_energy_eV_per_atom": -0.832, "structure_is_from": "the Materials Project"}, {"formula": "La3Sn", "space_group": "Pm-3m", "share_of_atoms": 0.167, "formation_energy_eV_per_atom": -0.556, "structure_is_from": "the Materials Project"}], "energy_above_that_mixture_meV_per_atom": 30}, "notes_on_the_results": {"notes": ["The formation energy is relative to bcc Ba, double hcp La and grey Sn.", "The relaxed crystal is itself among the listed phases, one from Alexandria.", "No lower state came from starting with parallel or opposed spins."]}, "run_times": {"relaxation_and_ground_state": ["The learned potential PET-MAD, first guess at the structure, which DFT may not use (6 atoms): 15 s on 4 vCPUs (Intel Xeon).", "r²SCAN single point, 9 runs: from 3 s (6 atoms, 147 k-points, light settings) to 32 s (12 atoms, 64 k-points, spin-polarised, light settings) on 4 vCPUs, summing to 1.8 min.", "r²SCAN relaxation, 2 runs (6 atoms): 16 s (243 k-points, 5 steps) and 41 s (392 k-points, 4 steps) on 4 vCPUs (Intel Xeon).", "r²SCAN single point with band energies (6 atoms, 243 k-points, bands at 111 k-points): 19 s on 4 vCPUs (Intel Xeon 6975P-C).", "r²SCAN single point with density of states (6 atoms, 72 k-points, 576-point k-mesh for the density of states): 13 s on 4 vCPUs (Intel Xeon 6975P-C).", "r²SCAN+SOC single point with density of states (6 atoms, 72 k-points, 576-point k-mesh for the density of states): 51 s on 4 vCPUs (Intel Xeon Platinum 8488C).", "Together these used 18 vCPU-minutes."]}}